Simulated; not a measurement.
{"formula": "W2B", "space_group": "I4/mcm", "property": "barrier to an atom's migration", "of": {"atom": "W", "mechanism": "vacancy", "path": "the easiest"}, "method": {"name": "r²SCAN in a supercell, on paths from nudged elastic bands in the learned potential PET-MAD", "program": "The DFT code, with UPET 0.3.1 and ASE 3.30 for the paths"}, "notes": ["The barrier is the least energy, above the lowest form of one isolated vacancy, at which the hops that were found join into an endless path. The energy to make the vacancy, its binding to other defects, and zero-point motion are left out.", "The supercell has 48 atoms and repeats every 9.2 Å, with the crystal's lattice held. The vacancy is neutral, since the crystal is a metal.", "The potential's own values and the size corrections come from structures that the learned potential PET-MAD relaxed and DFT didn't. The potential was trained on r²SCAN.", "Each energy has its own size correction, for the strain between the defect and its periodic copies, which the potential finds in a cell of 288 atoms.", "Fixed settings of the search for hops, unless a run says otherwise: BFGS relaxes the defect's forms to 0.015 eV/Å or for 150 steps, whichever comes first. A band starts with 5 to 9 images between its ends, and has springs of 1 eV/Å² and the improved tangent. FIRE moves it to 0.3 eV/Å or for 25 steps, and then, with its top image climbing and looser limits for the others, to 0.04 eV/Å or for 80 steps. A band that passes a resting place is split there. A top image that hasn't settled is then moved on its own, by BFGS. A hop is given up if its ends relax to other places, if over 0.12 eV/Å is left on its top image, or if an atom jumps over 2.2 Å between images. In a larger cell BFGS relaxes each form and saddle to 0.01 eV/Å or for 110 steps, with a saddle kept from moving along its band. Any band still running 120 minutes into the search is stopped, and so is any relaxation at 180 minutes.", "Fixed settings of DFT's correction of a hop: it takes up to 10 quasi-Newton steps, which start from the potential's force constants and move no atom over 0.2 Å. They end once the next is predicted to change the energy by under 0.02 eV, or 0.06 after the last that is allowed, and that change is added. A saddle whose first forces reach 0.15 eV/Å (rms) is also tested by a step off it, if any step is left.", "The values leave out spin–orbit coupling."], "caution": "Some of these results are doubtful; see the notes after them.", "values": {"barrier_eV": 2.86, "path_crosses_the_crystal": "in the (1 −1 0) plane", "hops_calculated_in_DFT": [{"between": "two W sites", "length_Å": 2.69, "saddle_above_the_lowest_form_eV": 2.86}], "neighbours_of_the_moving_atom": {"at_the_limiting_saddle": "2 B at 2.17 Å and 4 W at 2.65 to 2.75 Å", "nearest_other_atom_there": "B at 2.88 Å", "nearest_B_there_had_they_not_moved": "1.97 Å", "nearest_B_when_it_is_on_its_lattice_site": "4 at 2.38 Å"}, "size_correction_in_the_barrier_eV": -0.08, "by_the_learned_potential_alone": {"barrier_eV": 2.48, "energies_along_the_limiting_hop_without_size_correction_eV": [0.0, 0.89, 2.23, 2.56, 2.12, 0.8, 0.01], "limiting_hop_bows_by_Å": 0.0}}, "structure": {"cell": {"a": 5.561, "c": 4.758}, "sites": [["W", "8h", 0.1699, 0.6699, 0], ["B", "4a", 0, 0, 0.25]], "relaxed_in": "r²SCAN", "starting_structure": "a measured one from the Crystallography Open Database"}, "ground_state": {"method": "r²SCAN", "program": "dft", "energy_above_hull_meV_per_atom": 0, "magnetic_order": "none"}, "notes_on_the_results": {"notes": ["In PET-MAD the perfect supercell is slightly unstable: relaxed from small random shifts, its atoms end up to 0.18 Å from their sites, and its energy falls by 3.2 meV per atom, or 0.16 eV in all. The hops are those of the distorted supercell, with one of each kind standing for the rest.", "The path that was followed crosses the crystal along c. With other hops, which only the potential followed here and puts no higher than the limiting one, a path crosses the crystal in the (1 −1 0) plane.", "On the potential's vacancy and saddle, r²SCAN found forces of 0.28 eV/Å (rms). Relaxing them in r²SCAN moved atoms by up to 0.04 Å. That took 1 step for the vacancy and 1 step for the saddle.", "Joining hops into one network in all three directions takes 3.26 eV without a size correction, by a calculation that rests partly on structures which only the potential relaxed.", "In the supercell the potential has 2.56 eV for the saddle that limits its own easiest path, and on the same structures, with no atom moved, a second potential, PET-OMat, has 2.56 eV.", "The search follows a limited number of forms and hops, and can miss a lower path. Of 5 candidate hops, 3 were followed to a saddle."]}, "run_times": {"this_property": ["The learned potential PET-MAD, relaxations and nudged elastic bands for a vacancy's hops (47 atoms, at least 3 paths, minima and saddles relaxed again with 287 atoms): 3.4 min on 16 vCPUs (AMD EPYC).", "The learned potential PET-MAD, finite-difference Hessian to precondition DFT's steps, 2 runs (47 atoms): 19 to 20 s each on 4 vCPUs (AMD EPYC).", "r²SCAN single point, 5 runs (47 atoms, 96 k-points): 49 to 97 s each on 16 vCPUs (AMD EPYC), summing to 5.8 min.", "Together these used 2.5 vCPU-hours."]}}